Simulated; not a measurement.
{"formula": "KAgSbBr5", "space_group": "C2/c", "property": "Bader charges", "method": {"name": "r²SCAN+rVV10, with Bader's analysis of the density", "program": "our DFT code", "known_error": "In our tests on over 100 crystals, our DFT code's and VASP's mean charges of an element differed by 0.01 e in the median, and by about 0.3 e at most, in perchlorates, where our DFT code's match a calculation with all the electrons."}, "notes": ["A Bader charge is not an oxidation state: in a salt it's usually smaller, and in an alloy it also counts how the atoms share the space.", "Our own script averages the atoms' charges, and gives any maximum of the density on a bond between two like atoms of a non-metal or metalloid to those atoms.", "The values leave out spin–orbit coupling.", "The remaining notes are on the crystal's structure and ground state.", "r²SCAN+rVV10 puts Cu's and Ag's filled d levels too high, so such a compound's gap is typically 1 to 2 eV too narrow, and can close.", "With spin–orbit coupling a gap in r²SCAN+rVV10 is usually too narrow, so it needn't be nearer the real one than the gap without."], "structure": {"cell": {"a": 8.85, "b": 12.53, "c": 10.163, "beta": 108.91}, "sites": [["K", "4e", 0, 0.3702, 0.25], ["Ag", "4e", 0, 0.6748, 0.25], ["Sb", "4a", 0, 0, 0], ["Br", "4e", 0, 0.0973, 0.25], ["Br", "8f", 0.1321, 0.1955, 0.6109], ["Br", "8f", 0.1861, 0.4324, 0.9703]], "relaxed_in": "r²SCAN+rVV10", "starting_structure": "a calculated one from the Alexandria database"}, "values": {"mean_charges_e": {"K": 0.87, "Ag": 0.49, "Sb": 1.43, "Br": -0.56}, "mean_basin_volumes_Å3": {"K": 23.2, "Ag": 24.8, "Sb": 20.8, "Br": 39.2}}, "ground_state": {"method": "r²SCAN+rVV10", "program": "our DFT code", "energy_above_hull_meV_per_atom": 57, "magnetic_order": "none"}, "run_times": {"this_property": ["Our DFT code, r²SCAN+rVV10 single point with Bader charges (16 atoms, 84 k-points): 18 s on 16 vCPUs (Intel Xeon)."]}}